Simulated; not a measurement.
{"formula": "Ni2PdTiO6", "space_group": "R3", "property": "magnetic ground state among collinear orders", "method": {"name": "r²SCAN+U (U = 2.4 eV on Ni and 1.4 eV on Ti)", "program": "our DFT code", "known_error": "On oxides and halides with a U in our tests, it told rightly whether a magnet has a net moment or is an antiferromagnet in 158 of 184, missed measured ordered moments by 0.3 μB on average, and gave an order to 10 of 11 that really have none. Its competing phases and elements may have used one too. Put on one zero, their energies agreed within 0.13 meV per atom in nine of ten, but about one magnetic run in fifty ended in another state."}, "notes": ["The moments are spins alone, and a site's is that within a sphere whose radius is about 0.4 of its atom's shortest bond.", "A label such as Ni1 counts that element's sites, in the structure's order.", "In our tests on oxides of divalent Mn or Ni, the gap in r²SCAN with a U was mostly too narrow, by up to 1.8 eV."], "caution": "Some of these results are doubtful; see the notes after them.", "structure": {"cell": {"a": 5.054, "c": 13.764}, "sites": [["Ni", "3a", 0, 0, 0], ["Ni", "3a", 0, 0, 0.4931], ["Pd", "3a", 0, 0, 0.6936], ["Ti", "3a", 0, 0, 0.2019], ["O", "9b", 0.0315, 0.6852, 0.2658], ["O", "9b", 0.037, 0.3549, 0.7672]], "relaxed_in": "r²SCAN+U (U = 2.4 eV on Ni and 1.4 eV on Ti)", "starting_structure": "a calculated one from the Alexandria database"}, "values": {"magnetic_order": "ferrimagnetic", "kind_of_order_is_decided_in_this_method": true, "net_moment_μB_per_formula_unit": 0.0, "site_moments_μB": {"Ni1": 1.67, "Ni2": -1.65}, "list_of_orders": [{"order": "the ground state's order (spins opposed in all of the Ni1–Ni2 pairs at 3.65 Å and all at 3.77 Å)", "energy_meV_per_magnetic_atom": -8.8}, {"order": "spins opposed in 2/3 of the Ni1–Ni2 pairs at 3.65 Å and 2/3 at 3.77 Å", "energy_meV_per_magnetic_atom": -5.9}, {"order": "spins opposed in none of the Ni1–Ni2 pairs at 3.65 Å and all at 3.77 Å", "energy_meV_per_magnetic_atom": -5.4}, {"order": "spins opposed in all of the Ni1–Ni2 pairs at 3.65 Å and none at 3.77 Å", "energy_meV_per_magnetic_atom": -4.8}, {"order": "parallel spins", "energy_meV_per_magnetic_atom": 0}]}, "ground_state": {"method": "r²SCAN+U", "program": "our DFT code", "energy_above_hull_meV_per_atom": 53}, "repeats": [{"of": "relaxation and ground state", "report": ["VASP relaxed Ni₂PdTiO₆ again in r²SCAN+U, from our DFT code's structure but with its own starting spins, with VASP's own PAW files. Our DFT code's values are in brackets.", "It has space group R3, with a = 5.053 Å (5.054 Å), c = 13.767 Å (13.764 Å), and no atom shifted by more than 0.012 Å within the cell.", "Formation energy: −1.626 eV per atom (−1.618).", "Volume: 10.15 Å³ per atom (10.15).", "Gap: 1.11 eV (1.17).", "Net moment: 0.00 μB per formula unit (0.00).", "Largest site moment: 1.68 μB (1.67).", "VASP's U acts within its atomic spheres, on other orbitals than our DFT code's, so the codes differ more than they would without a U. VASP's fitted energies for Ni, Ti and O were matched to our DFT code's results, so the formation energies agree partly by construction.", "Magnetism: ferrimagnetic, with no net moment. Its opposed Ni moments are equal, as in an antiferromagnet, and it counts as ferrimagnetic only because no symmetry relates their sites. Spins are opposed in all of the Ni1–Ni2 pairs at 3.66 Å and in all at 3.77 Å. The moments within atomic spheres, whose radii are about 0.4 of each atom's shortest bond and so grow with it, are Ni1 1.68, Ni2 −1.66 μB.", "This is the lowest state found from nine collinear starts. On the structure relaxed from parallel spins, rougher runs with fewer k-points give the states these energies in meV per Ni, by the share of Ni1–Ni2 pairs that are opposed: this order (all at 3.66 Å and all at 3.77 Å), −7.5; none at 3.66 Å and all at 3.77 Å, −5.3; 2/3 at 3.66 Å and 2/3 at 3.77 Å, −4.6; all at 3.66 Å and none at 3.77 Å, −4.1; parallel, 0. With each relaxed and with the full k-points, this state lies 8.3 meV per Ni below parallel spins. The list leaves out further states, from −3.5 up."], "run_times": {"this_calculation": ["VASP, r²SCAN+U single point, 6 runs (light settings): from 2.5 min (10 atoms, 4×4×4 k-mesh) to 26 min (20 atoms, 32 k-points, spin-polarised) on 4 vCPUs (AMD EPYC), summing to 65 min.", "VASP, r²SCAN+U single point, 7 runs (spin-polarised): from 3.9 min (10 atoms, 6×6×6 k-mesh) to 26 min (20 atoms, 32 k-points, light settings) on 16 vCPUs, summing to 88 min.", "The learned potential PET-OMat, finite-difference Hessian to precondition DFT's relaxation, 2 runs (10 atoms): 9 to 11 s each on 4 vCPUs.", "VASP, r²SCAN+U relaxation, 2 runs (10 atoms, 4×4×4 k-mesh, spin-polarised, 2 steps): 2.5 to 4.3 min each on 16 vCPUs.", "VASP, r²SCAN+U single point with band energies (10 atoms, 6×6×6 k-mesh, bands at 130 k-points, spin-polarised): 6.9 min on 16 vCPUs (AMD EPYC).", "Together these used 31 vCPU-hours."]}}], "notes_on_the_results": {"notes": ["By their coarse meshes of k-points, the list's energies can be several meV off.", "Its opposed Ni moments are equal, as in an antiferromagnet, and it counts as ferrimagnetic only because no symmetry relates their sites. Spins are opposed in all of the Ni1–Ni2 pairs at 3.65 Å and in all at 3.77 Å.", "This is the lowest state found from nine collinear starts. The list's distances and energies, per Ni, are from rougher runs with fewer k-points, on the structure relaxed from parallel spins. With the two compared states relaxed and with the full k-points, this state lies 9.8 meV per Ni below parallel spins. The list leaves out further states, from −4.3 up."]}}